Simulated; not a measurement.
{"formula": "YAlO3", "space_group": "Pnma", "property": "point defect", "of": {"defect": "O vacancy", "site": ["O", "4c", 0.4783, 0.25, 0.584]}, "method": {"name": "DD-RSH-CAM supercell at one k-point, with the atoms relaxed from where r²SCAN left them after a search in PBEsol, and corrected for its size, with r²SCAN's changes of energy in a larger supercell of 200 atoms", "program": "VASP 6.6.1, with our DFT code for the band gap and the permittivities, and pydefect 0.10.1 for the correction", "known_error": "Seven anion vacancies' levels were 0.2 eV from measured ones on average; those tests had no larger supercell and no relaxation in the hybrid."}, "notes": ["The remaining notes are on the crystal's structure and ground state.", "The gap in r²SCAN is typically 20 to 30% too narrow, by our tests."], "caution": "Some of these results are doubtful; see the notes after them.", "values": {"host_band_gap_eV": 8.94, "stable_charges": [2, 1, 0, -1, -2], "further_charges_may_be_stable": true, "transition_levels": [{"charges": "+2/+1", "above_valence_band_eV": 4.44, "below_conduction_band_eV": 4.5}, {"charges": "+1/0", "above_valence_band_eV": 5.12, "below_conduction_band_eV": 3.82}, {"charges": "0/-1", "above_valence_band_eV": 7.67, "below_conduction_band_eV": 1.27}, {"charges": "-1/-2", "above_valence_band_eV": 7.74, "below_conduction_band_eV": 1.2}], "capture_of_a_carrier": {"charge_before": 2, "captures": "electron", "zero_phonon_line_eV": 4.5, "relaxation_energy_eV": 1.3, "mean_phonon_energy_meV": 66, "huang_rhys_factor": 19.8, "classical_barrier_to_nonradiative_capture_eV": 1.97, "emission_peak_if_radiative_eV": 3.2, "emission_width_at_300_K_eV": 0.74}}, "structure": {"cell": {"a": 5.326, "b": 7.378, "c": 5.18}, "sites": [["Y", "4c", 0.0528, 0.25, 0.4879], ["Al", "4a", 0, 0, 0], ["O", "4c", 0.4783, 0.25, 0.584], ["O", "8d", 0.2066, 0.5443, 0.7063]], "relaxed_in": "r²SCAN", "starting_structure": "a calculated one from the Materials Project"}, "ground_state": {"method": "r²SCAN", "program": "our DFT code", "energy_above_hull_meV_per_atom": 0, "magnetic_order": "none"}, "notes_on_the_results": {"notes": ["Charges from +2 to −4 were calculated, in a supercell of 80 atoms whose images lie 10.4 Å apart. There, at one mean-value k-point, away from Γ, VASP relaxed 35 defect structures with PBEsol, and then, with r²SCAN, the best at each charge that the defect held. A relaxation stops, often at its first step in the second functional, once it is predicted to gain under 4 meV more in the first or 8 meV in the second, and that gain is counted. One that runs out of steps may have up to 50 meV left. The size correction (after Kumagai and Oba) uses a static permittivity of 16.2 to 17.6 by axis. Each of two sites of O had its own search through the charges. The numbers here are for the site O1, on which the defect costs least in r²SCAN, to within 0.1 eV, in mid-gap.", "VASP then relaxed the perfect cell and seven of the defect's structures in DD-RSH-CAM, on the same lattice. The perfect cell's atoms moved by up to 0.02 Å, which gained 0.07 eV, and the defect's structures were given the same moves beforehand. The valence-band top is the perfect cell's highest level, moved by r²SCAN's step from its k-point to the true top. The gap of 8.94 eV is DD-RSH-CAM's by our DFT code on r²SCAN's structure, plus the 0.09 eV by which relaxing widened it at the cell's k-point. DD-RSH-CAM's share of exact exchange falls from 100% at short range to 26% at long range, which is the inverse of the crystal's electronic permittivity, and is half way between at 0.3 Å.", "The study in r²SCAN has these doubts. A charge more negative than −2 would be unusual for this defect, and isn't counted. Whether a charge more negative than −2 is stable isn't known, since that turns on an energy that this method can't give. The hybrid started only from its structures, so a level beside a charge of −3 isn't settled here either.", "With r²SCAN, VASP also relaxed the states that are stable or nearly so in a larger supercell, of 200 atoms whose images lie 13.8 Å apart, and corrected them likewise. That changed their energies by −0.12 eV at +2, −0.02 eV at +1, +0.01 eV at 0, +0.02 eV at −1, −0.10 eV at −2 and −0.24 eV at −3. DD-RSH-CAM wasn't run in that cell, and its energies at those charges are given the same changes. A still larger cell might move a level by up to as much again, either way.", "As the Fermi level rises through the gap, the defect's charge seems to go from +2 to +1, then 0, then −1, then −2, then −3. (+2/+1) lies 4.44 eV above the valence-band top and 4.50 eV below the conduction-band bottom. (+1/0) lies 5.12 eV above the valence-band top and 3.82 eV below the conduction-band bottom. (0/−1) lies 7.67 eV above the valence-band top and 1.27 eV below the conduction-band bottom. (−1/−2) lies 7.74 eV above the valence-band top and 1.20 eV below the conduction-band bottom. (−2/−3) isn't settled, and came out 8.05 eV above the valence-band top and 0.88 eV below the conduction-band bottom.", "Counting from the valence-band top, the study from r²SCAN's energies, in HSE06's gap of 7.4 eV, has (+2/+1) at 3.48 eV; (+1/0) at 4.21 eV; (0/−1) at 6.56 eV; (−1/−2) at 6.83 eV; (−2/−3) at 7.20 eV. That puts (+2/+1) 3.88 eV, (+1/0) 3.15 eV, (0/−1) 0.80 eV, (−1/−2) 0.53 eV and (−2/−3) 0.16 eV below HSE06's conduction-band bottom. Not all of that study's levels are settled.", "At a charge of +2, its 2 nearest Al (at first 1.90 Å away) move about 0.25 Å outwards, and its 2 nearest Y (at first 2.25 to 2.30 Å away) move about 0.2 Å outwards. At a charge of +1, with one unpaired electron and 48% of the atoms' spin on two Y, its 2 nearest Al (at first 1.90 Å away) move about 0.15 Å outwards, and its 2 nearest Y (at first 2.25 to 2.30 Å away) move about 0.05 Å outwards. At a charge of 0, its 2 nearest Al (at first 1.90 Å away) move by under 0.05 Å on average, and its 2 nearest Y (at first 2.25 to 2.30 Å away) move by under 0.05 Å on average. At a charge of −1, with one unpaired electron and 71% of the atoms' spin on two Y, its 2 nearest Al (at first 1.90 Å away) move about 0.05 Å inwards, and its 2 nearest Y (at first 2.25 to 2.30 Å away) move about 0.1 Å inwards. At a charge of −2, with two unpaired electrons and 46% of the atoms' spin on one Y, its 2 nearest Al (at first 1.90 Å away) move by under 0.05 Å on average, and its 2 nearest Y (at first 2.25 to 2.30 Å away) move by 0.1 to 0.4 Å inwards.", "The defect's own relaxation in DD-RSH-CAM gained 0.03 eV at +2, 0.02 eV at +1, 0.01 eV at 0, 0.02 eV at −1, 0.02 eV at −2, 0.04 eV at −3 and 0.06 eV at −4.", "At a charge of +2 the defect can capture an electron from the conduction-band bottom, which frees 4.50 eV. The atoms then move, by 2.3 amu^½ Å in mass-weighted distance, and give 1.30 eV to phonons, so the emission peaks at 3.20 eV. Of that relaxation, 0.45 eV is the correction for the cell's size, mostly for the ions' polarisation beyond it. The motion and its forces are only those within the cell. By the forces that set off that motion, the phonons' mean energy is 66 meV, and so the Huang–Rhys factor is 20. That makes the band 0.69 eV wide at half its height in the cold, and 0.74 eV at 300 K. The two states' parabolas cross 2.0 eV up, which is the classical barrier to capture without light. Any error in DD-RSH-CAM's gap passes into these energies. Stiff modes rule the phonons' mean energy, so the Huang–Rhys factor is a lower bound. This hybrid's light wasn't checked against measurement.", "At a charge of −3 the defect has more electrons than its kind usually holds. The extra electrons may be trapped on the host's atoms beside it, and no run shows whether they would be lower if trapped far away.", "The levels on the other site are only for information, and are from r²SCAN's energies in the first supercell, counted from HSE06's valence-band top. On O2 it costs 0.05 eV more in mid-gap, and has (+2/+1) at 3.46 eV; (+1/0) at 4.20 eV; (0/−1) at 6.62 eV; (−1/−2) at 6.99 eV.", "Each charge's spin was chosen at a k-point that splits degenerate levels, and in PBEsol unless another came close there, so a higher one may be the true one. An element's sites are numbered in the order in which the structure lists them.", "The charge −1 is stable by only 0.04 eV, which is within this method's error, so it may not be stable at all. In the study in r²SCAN, the last electron at a charge of −2 is bound hardly more deeply, if at all, than one that traps itself in the perfect crystal, which gains 0.43 eV with its self-interaction avoided. So it may belong or pass to the host, and that charge may not be stable. In our tests on nine oxides of Zn, Cd or main-group metals, DD-RSH-CAM's gap was always wider than the measured one, by 0.7 eV on average. So this gap may be too wide, and levels may lie nearer one edge or both than is given."]}, "run_times": {"this_property": ["Our DFT code, r²SCAN DFPT permittivity and Born charges with their ground state (20 atoms, 54 k-points, further k-points of its own for the field's response): 7 s on 16 vCPUs (AMD EPYC).", "Our DFT code, RPA@r²SCAN dielectric matrix at one q-point with its ground state (20 atoms, 4 k-points, 849 empty bands, 150 eV screening cutoff): 30 s on 16 vCPUs (Intel Xeon).", "Our DFT code, DD-RSH-CAM single point (20 atoms, 24 k-points): 16 s on 16 vCPUs (AMD EPYC).", "Our DFT code, DD-RSH-CAM's screened stand-in single point with band energies (20 atoms, 24 k-points, bands at 6 k-points): 65 s on 16 vCPUs (AMD EPYC).", "Our DFT code, r²SCAN single point (20 atoms, 54 k-points): 7 s on 4 vCPUs (Intel Xeon 6975P-C).", "Our DFT code, HSE06 single point with band energies (20 atoms, 24 k-points, bands at 6 k-points): 25 s on 16 vCPUs (Intel Xeon 6975P-C).", "Our DFT code, r²SCAN single point with band energies (20 atoms, 96 k-points, bands at 4 k-points): 18 s on 4 vCPUs (Intel Xeon Platinum 8488C).", "Our DFT code, r²SCAN DFPT Γ-point phonons, permittivity and Born charges with their ground state (20 atoms, 54 k-points, further k-points of its own for the field's response): 4 s on one H100 GPU.", "pydefect, finite-size charge corrections, 58 runs: 1 to 5 s each on 4 vCPUs, summing to 2.4 min.", "Its runs, timed or not, include those on the perfect crystal, and the semilocal search for the defect's structures."]}}